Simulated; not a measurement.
{"formula": "Fe2I5Br", "space_group": "P1", "property": "Bader charges", "method": {"name": "r²SCAN+U+rVV10 (U = 2.5 eV on Fe), with Bader's analysis of the density", "program": "our DFT code", "known_error": "In our tests on over 100 crystals, our DFT code's and VASP's mean charges of an element differed by 0.01 e in the median, and by about 0.3 e at most, in perchlorates, where our DFT code's match a calculation with all the electrons."}, "notes": ["Sites are numbered by element in the order of the structure's list, and are given only where an element's atoms differ by 0.05 e or more.", "A Bader charge is not an oxidation state: in a salt it's usually smaller, and in an alloy it also counts how the atoms share the space.", "Our own script averages the atoms' charges, and gives any maximum of the density on a bond between two like atoms of a non-metal or metalloid to those atoms.", "The values leave out spin–orbit coupling.", "The remaining notes are on the crystal's structure and ground state.", "In our tests on five chlorides and bromides, the gap in r²SCAN with a U was up to 1.5 eV too narrow.", "With spin–orbit coupling a gap in r²SCAN+U+rVV10 is usually too narrow, so it needn't be nearer the real one than the gap without.", "r²SCAN+U+rVV10 can choose the wrong magnetic order, or give one to a crystal that really has none."], "structure": {"cell": {"a": 7.192, "b": 7.214, "c": 7.249, "alpha": 100.56, "beta": 100.34, "gamma": 119.51}, "sites": [["Fe", "1a", 0, 0, 0], ["Fe", "1a", 0.4941, 0.5028, 0.5027], ["I", "1a", 0.0535, 0.7186, 0.1126], ["I", "1a", 0.3879, 0.3923, 0.1117], ["I", "1a", 0.5507, 0.2223, 0.6132], ["I", "1a", 0.7188, 0.0542, 0.1149], ["I", "1a", 0.8889, 0.8882, 0.6097], ["Br", "1a", 0.235, 0.5538, 0.609]], "relaxed_in": "r²SCAN+U+rVV10 (U = 2.5 eV on Fe)", "starting_structure": "a calculated one from the Alexandria database"}, "values": {"mean_charges_e": {"Fe": 1.15, "I": -0.36, "Br": -0.5}, "charges_of_unlike_sites_e": {"Fe1": 1.11, "Fe2": 1.2}, "mean_basin_volumes_Å3": {"Fe": 14.1, "I": 47.2, "Br": 41.2}}, "ground_state": {"method": "r²SCAN+U+rVV10", "program": "our DFT code", "energy_above_hull_meV_per_atom": 131, "magnetic_order": "antiferromagnetic"}, "run_times": {"this_property": ["Our DFT code, r²SCAN+U+rVV10 single point with Bader charges (16 atoms, 72 k-points, spin-polarised): 3.0 min on 16 vCPUs (Intel Xeon)."]}}